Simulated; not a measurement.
{"formula": "KICl4", "space_group": "I4/mcm", "property": "band gap", "method": {"name": "HSE06, without phonons or spin–orbit coupling, but for the values that name the coupling", "program": "dft", "known_error": "In our tests on 150 semiconductors to which it gave 1 to 4 eV, HSE06 missed the measured gap by 0.3 eV on average, and was up to about 1 eV too narrow in ionic ones."}, "notes": ["The change that spin–orbit coupling makes to the gap is from HSE06 made self-consistent with it.", "In our tests on 16 gaps under 4 eV, HSE06 with the coupling was 0.2 eV narrower than measured on average, and it can be 1 eV narrower in an ionic crystal.", "Coordinates of k are in the reciprocal axes of the conventional cell."], "values": {"band_gap_eV": 3.43, "gap_type": "direct", "valence_top_at": "zone-boundary point k = (0, 0, 1)", "conduction_bottom_at": "zone-boundary point k = (0, 0, 1)", "least_direct_gap_eV": 3.43, "band_gap_with_spin_orbit_eV": 3.31, "least_direct_gap_with_spin_orbit_eV": 3.31}, "structure": {"cell": {"a": 7.444, "c": 13.288}, "sites": [["K", "4a", 0, 0, 0.25], ["I", "4d", 0, 0.5, 0], ["Cl", "16l", 0.1707, 0.6707, 0.133]], "relaxed_in": "r²SCAN+rVV10", "starting_structure": "a calculated one from the Alexandria database"}, "ground_state": {"method": "r²SCAN+rVV10", "program": "dft", "energy_above_hull_meV_per_atom": 0, "band_gap_eV": 2.59, "band_gap_with_spin_orbit_eV": 2.49, "magnetic_order": "none"}, "notes_on_the_results": {"notes": ["The valence bands are as high at a point near k = (0.33, 0, 1), to within 0.01 eV.", "The remaining notes are on the crystal's structure and ground state.", "The crystal's relaxation began in space group Ibam with 12 atoms in the primitive cell, and ended within 0.03 Å of the higher symmetry of space group I4/mcm.", "An estimate puts this formula's other structure higher. It rests on a stored DFT result in the DFT code's r²SCAN, shifted by a fit to the scale of the DFT code's r²SCAN+rVV10. Only the shift depends on a structure that a learned potential relaxed."]}, "run_times": {"this_property": ["HSE06 single point with band energies, 2 runs (12 atoms): 16 s (16 k-points, bands at 1 k-point) and 20 s (3×3×3 k-mesh, bands at 4 k-points) on 16 vCPUs (Intel Xeon).", "HSE06+SOC single point with band energies (12 atoms, 16 k-points, bands at 1 k-point): 28 s on 16 vCPUs (AMD EPYC).", "Together these used 17 vCPU-minutes."]}}